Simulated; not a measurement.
{"formula": "K2CeTe3O12", "space_group": "R-3m", "property": "refractive index and optical absorption", "method": {"name": "r²SCAN by independent particles, moved to HSE06's gap, without excitons, local fields, phonons or spin–orbit coupling", "program": "dft", "known_error": "In our tests on 54 crystals with direct gaps over 1.2 eV, it missed the refractive index measured below the gap by 3% on average, while Abbe numbers were about a quarter too high, and absorption near the edge was often only half the measured."}, "notes": ["If p, d or f levels of Te form a band edge, spin–orbit coupling mixes them, which can brighten a weak or forbidden transition, though not one that parity forbids, and can shrink the spread between polarisations. r²SCAN misplaces the f levels of Ce, so the transitions from or to them are unreliable.", "The onsets share the error of HSE06's gap. In our three tests on gaps that end in an empty f level, HSE06 without spin–orbit coupling lay 0 to 1.1 eV above the measured optical gap.", "Coordinates of k are in the reciprocal axes of the conventional cell.", "The remaining notes are on the crystal's structure and ground state.", "The gap in r²SCAN is typically 20 to 30% too narrow, by our tests."], "caution": "The crystal's structure or ground state is in some doubt; see the notes after the results.", "structure": {"cell": {"a": 7.256, "c": 19.192}, "sites": [["K", "6c", 0, 0, 0.3964], ["Ce", "3a", 0, 0, 0], ["Te", "9d", 0.5, 0, 0.5], ["O", "18h", 0.1329, 0.8671, 0.1834], ["O", "18h", 0.1395, 0.8605, 0.9294]], "relaxed_in": "r²SCAN", "starting_structure": "a calculated one from the Alexandria database"}, "values": {"refractive_index_at_long_wavelengths": 1.81, "electronic_permittivity": 3.28, "refractive_index_at_589_nm": 1.85, "refractive_index_at_589_nm_by_polarisation": {"across c": 1.83, "along c": 1.9}, "birefringence_at_long_wavelengths": 0.053, "birefringence_at_589_nm": 0.061, "abbe_number": 25, "onset_of_direct_absorption_at_1_per_μm_eV": 3.76, "onset_above_band_gap_eV": 0.31, "onset_of_direct_absorption_at_10_per_μm_eV": 4.38, "direct_absorption_at_589_nm_per_μm": 0, "efficiency_of_an_ideal_solar_cell_0.5_μm_thick_by_direct_absorption_percent": 0.6}, "ground_state": {"method": "r²SCAN", "program": "dft", "energy_above_hull_meV_per_atom": 41, "magnetic_order": "none"}, "notes_on_the_results": {"notes": ["Every transition is moved up by 1.28 eV, which makes the least direct gap 3.48 eV, as in HSE06. The band gap in HSE06 is 3.46 eV, and without phonons nothing is absorbed between the two.", "The transition across r²SCAN's least direct gap, at the zone-boundary point k = (0, 0, 1.5), is forbidden or nearly so: its Kane energy 2|p|²/m is under 0.01 eV. No transition at that point up to 3.0 eV higher has a mean Kane energy of 1 eV.", "Some polarisation reaches 1 per μm at 3.66 eV, and at 3.88 eV all of them do, a spread of 0.22 eV. By axis, it is first reached at 3.66 eV across c and 3.88 eV along c.", "Up to 10 eV, the mean ε₂, smoothed by 0.1 eV, has peaks of 2.2 at 5.6 eV and 2.1 at 7.0 eV.", "The remaining notes are on the crystal's structure and ground state.", "The crystal lies 41 meV per atom above another structure of this formula, one built by analogy with a form of K₂ThTe₃O₁₂, in space group Pnma."]}, "run_times": {"this_property": ["HSE06 single point with band energies (18 atoms, 50 k-points, bands at 2 k-points): 54 s on 16 vCPUs (AMD EPYC).", "r²SCAN single point with independent-particle optics (18 atoms, 4×4×4 k-mesh, 147 bands, k·p interpolation between the k-points): 64 s on 4 vCPUs (Intel Xeon).", "r²SCAN single point with independent-particle optics (18 atoms, 4×4×4 k-mesh, 1 k-point for the optics, 40 empty bands): 26 s on 4 vCPUs (Intel Xeon).", "Together these used 20 vCPU-minutes."]}}